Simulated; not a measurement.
{"formula": "La8P3NSe4", "space_group": "R-3m", "property": "orbital make-up of the electronic states", "method": {"name": "r²SCAN+rVV10, with Löwdin's projections of the states", "program": "our DFT code", "known_error": "In our tests on 61 crystals, our DFT code and VASP agreed within 0.05 eV on a centre and 1 point on a share nine times in ten, but another choice of orbitals often changes a share by 10 to 60% of itself, and typically moves a centre by 0.1 eV, or by 0.3 for an early metal's d and 0.7 for a metal's p."}, "notes": ["Our DFT code projects the states on free atoms' orbitals, made orthogonal by Löwdin's method, and our own script averages over energy, so counts and shares are approximate.", "A shell's centre is the mean energy of the middle 80% of its filled states, over all its element's atoms, and its marks are the means around their 10% and 90% points. Its count includes its share of the bonds, so a formally empty shell has one too.", "What a shell has below the lowest energy that is counted, as in the 2s bands of N, O and F, is left out, so its count can be short.", "Energies are from the Fermi level, and states are counted down to −12 eV. A shell may have gaps between its marks, so its centre is a mean and needn't be a level. Weight in a distant band can pull a mark far out, and the centre too.", "Densities of states are of both spins, and are converged to about 5%, except beside narrow peaks and in dips. Those at the Fermi level are averaged over about 0.1 eV, so beside a steep edge they take in its tail.", "The rest of the states lies in shells that aren't named, such as most elements' outer s, or in no orbital, as between the atoms. Most metals' empty p shells aren't projected on, so their neighbours' counts and shares take in part of that weight.", "The d shell of La is wide enough to take in part of the neighbours' states, so its weight in the filled states and at the Fermi level can be too high.", "The f shell of La is empty in the free atom, so its count is mixed in from other states, and its weight in the filled states and at the Fermi level depends much on the projection.", "These states are calculated without spin–orbit coupling, which would split Se 4p."], "values": {"filled_shells": {"La 5d": {"electrons_per_atom": 1.9, "centre_eV": -2.85, "lower_mark_eV": -6.0, "upper_mark_eV": -0.4}, "La 4f": {"electrons_per_atom": 0.2, "centre_eV": -2.4, "lower_mark_eV": -4.5, "upper_mark_eV": -0.3}, "P 3p": {"electrons_per_atom": 3.7, "centre_eV": -2.59, "lower_mark_eV": -3.5, "upper_mark_eV": -2.2}, "N 2p": {"electrons_per_atom": 4.0, "centre_eV": -2.61, "lower_mark_eV": -3.3, "upper_mark_eV": -2.4}, "Se 4p": {"electrons_per_atom": 4.5, "centre_eV": -3.96, "lower_mark_eV": -4.7, "upper_mark_eV": -2.7}}, "states_at_the_fermi_level_per_eV_per_atom": 0.36, "mean_states_per_eV_per_atom_in_ranges_from_the_fermi_level": {"−1.5 to 0 eV": 0.17, "−0.3 to 0 eV": 0.36, "0 to 0.3 eV": 0.37, "0 to 1.5 eV": 0.66}, "shares_at_the_fermi_level_percent": {"La 5d": 77, "La 4f": 11, "Se 4p": 4, "P 3p": 3, "N 2p": 1, "the rest": 4}, "states_at_the_fermi_level_per_eV_per_atom_of_its_element": {"La 5d": 0.55, "La 4f": 0.081, "P 3p": 0.056, "N 2p": 0.036, "Se 4p": 0.058}}, "structure": {"cell": {"a": 8.383, "c": 21.043}, "sites": [["La", "6c", 0, 0, 0.2449], ["La", "18h", 0.1577, 0.8423, 0.5739], ["P", "9d", 0.5, 0, 0.5], ["N", "3b", 0, 0, 0.5], ["Se", "3a", 0, 0, 0], ["Se", "9e", 0.5, 0, 0]], "relaxed_in": "r²SCAN+rVV10", "starting_structure": "a calculated one from the Alexandria database"}, "ground_state": {"method": "r²SCAN+rVV10", "program": "our DFT code", "energy_above_hull_meV_per_atom": 45, "magnetic_order": "none"}, "notes_on_the_results": {"notes": ["Within 1.5 eV of the Fermi level the density of states, per eV and atom and averaged over about 0.1 eV, is highest (1.22) at +1.45 eV. Unaveraged, it is under 0.002, as in a gap or a very light band, from about −1.88 to −1.23 eV."]}, "run_times": {"this_property": ["Our DFT code, r²SCAN+rVV10 single point with density of states (16 atoms, 5×5×5 k-mesh, 10×10×10 k-mesh for the density of states): 53 s on 16 vCPUs (AMD EPYC)."]}}